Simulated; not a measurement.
{"formula": "GdYO2Br2", "space_group": "P4mm", "property": "relaxed structure and formation energy", "method": {"name": "r²SCAN+rVV10", "program": "dft", "known_error": "On layered crystals in our tests, it missed measured formation enthalpies by 0.08 eV per atom and volumes by 1.9% on average. Its competing phases and elements may have used any of our builds. Put on one zero, their energies agreed within 0.13 meV per atom in nine of ten, but about one magnetic run in fifty ended in another state."}, "notes": ["The hull is built from a list of measured and predicted phases of these elements, in the same method. Most of those were relaxed by a learned potential and then loosely by DFT, which in a few left the potential's cell as it was.", "In our tests the cohesive energies of 22 transition metals missed by 0.4 eV per atom on average, and a compound carries its elements' errors in proportion.", "A label such as Br1 counts that element's sites, in the structure's order.", "Our list of phases has no other structure of this formula, so none was compared.", "Its gap is called direct or indirect in the zone of the magnetic cell, which is twice as large as the crystal's primitive cell and folds its bands.", "The gap in r²SCAN+rVV10 is typically 20 to 30% too narrow, by our tests.", "r²SCAN+rVV10 can choose the wrong magnetic order, or give one to a crystal that really has none."], "values": {"formation_energy_eV_per_atom": -3.241, "energy_above_hull_meV_per_atom": 1, "cohesive_energy_eV_per_atom": 6.12, "band_gap_eV": 4.46, "gap_is_direct": false, "least_direct_gap_eV": 4.49, "density_g_per_cm3": 5.99, "volume_Å3_per_atom": 20.25, "magnetic_order": "antiferromagnetic", "kind_of_order_is_decided_in_this_method": true, "net_moment_μB_per_formula_unit": 0.0, "dimensions_of_bonding": 2, "is_polar": true, "nearest_neighbours_Å": {"Y–O": 2.23, "Gd–O": 2.26, "Gd–Br": 3.16, "Y–Br": 3.17}, "neighbours": {"Gd": "4 O at 2.26 Å and 4 Br at 3.16 Å [1 more Br at 3.91 Å]", "Y": "4 O at 2.23 Å and 4 Br at 3.17 Å [1 more Br at 3.89 Å]", "O": "2 Y at 2.23 Å and 2 Gd at 2.26 Å", "Br1": "4 Y at 3.17 Å", "Br2": "4 Gd at 3.16 Å"}, "shortest_distances_of_other_pairs_Å": {"Gd–Y": 3.56, "Gd–Gd": 3.86, "Y–Y": 3.86}, "lowest_mixture_of_other_formulas": [{"formula": "GdOBr", "space_group": "P4/nmm", "share_of_atoms": 0.5, "formation_energy_eV_per_atom": -3.216, "structure_is_from": "the Materials Project"}, {"formula": "YOBr", "space_group": "P4/nmm", "share_of_atoms": 0.5, "formation_energy_eV_per_atom": -3.268, "structure_is_from": "the Materials Project"}], "energy_above_that_mixture_meV_per_atom": 1}, "structure": {"cell": {"a": 3.857, "c": 8.168}, "sites": [["Gd", "1a", 0, 0, 0], ["Y", "1b", 0.5, 0.5, 0.2802], ["O", "2c", 0.5, 0, 0.1438], ["Br", "1a", 0, 0, 0.479], ["Br", "1b", 0.5, 0.5, 0.804]], "relaxed_in": "r²SCAN+rVV10", "before_relaxation": {"source": "a calculated one from the Open Quantum Materials Database", "space_group": "P4mm", "cell": {"a": 3.856, "c": 8.403}, "sites": [["Gd", "1a", 0, 0, 0], ["Y", "1b", 0.5, 0.5, 0.2743], ["O", "2c", 0.5, 0, 0.139], ["Br", "1a", 0, 0, 0.4703], ["Br", "1b", 0.5, 0.5, 0.8049]]}}, "notes_on_the_results": {"notes": ["DFT reaches this structure both by itself and after a learned potential has taken the relaxation's first steps. No distortion of lower symmetry was looked for, except any that an order of spins or orbitals brings, so the crystal may be unstable against one.", "Through its 4 O and 4 Br, Gd shares faces with 4 Gd, edges with 4 Y, and corners with 4 Gd. Through its 4 O and 4 Br, Y shares faces with 4 Y, edges with 4 Gd, and corners with 4 Y.", "The strongest bonds, judged by their lengths, form layers, and the shortest contact between those is Br–Br at 3.81 Å.", "The formation energy is relative to ferromagnetic hcp Gd, hcp Y (ferromagnetic in r²SCAN+rVV10, unlike the real metal; the moments lower that metal by about 40 meV per Y atom), O₂ molecules and solid Br₂."]}, "run_times": {"relaxation_and_ground_state": ["The learned potential PET-OMat, first guess at the structure, which DFT may not use (6 atoms): 9 s on 4 vCPUs (AMD EPYC).", "r²SCAN+rVV10 single point, 9 runs (spin-polarised): from 11 s (6 atoms, 64 k-points, light settings) to 20 s (12 atoms, 32 k-points, light settings) on 4 vCPUs (Intel Xeon), summing to 2.3 min.", "r²SCAN+rVV10 relaxation, 3 runs (6 atoms, spin-polarised): from 16 s (72 k-points, 2 steps) to 39 s (72 k-points, 8 steps) on 4 vCPUs (Intel Xeon), summing to 77 s.", "r²SCAN+rVV10 relaxation, 3 runs (spin-polarised, 2 steps): from 8 s (6 atoms, 294 k-points) to 14 s (12 atoms, 150 k-points) on 16 vCPUs (Intel Xeon), summing to 32 s.", "r²SCAN+rVV10 single point with band energies, 2 runs (12 atoms, 150 k-points, spin-polarised): 15 s (bands at 13 k-points) and 24 s (bands at 45 k-points) on 16 vCPUs (Intel Xeon).", "Together these used 34 vCPU-minutes."]}}